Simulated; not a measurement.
{"formula": "SrTcMnP2", "space_group": "I-4m2", "property": "electric field gradients and quadrupole couplings", "method": {"name": "r²SCAN", "program": "dft", "known_error": "In our tests on 74 crystals, none a known magnet or with a U, 83 quadrupole couplings lay typically 10% from the measured ones, but small ones can be far off, and in four salts with nearly degenerate d orbitals Fe's Mössbauer splittings were mostly 1.6 to 3 times too large."}, "notes": ["The gradients are for atoms at rest. Vzz is the tensor's principal value of largest size. A coupling is the size of eQVzz/h, for the isotope's tabulated quadrupole moment Q (Stone, IAEA, INDC(NDS)-0833, 2021).", "The gradients are those of the magnetic state, whose order, uneven filling of the orbitals or slight distortion can give a site a gradient or an asymmetry that the structure's symmetry forbids. Where it makes a site's atoms differ, the largest is given. An NQR line leaves out the hyperfine field of that order, which would split it.", "The remaining notes are on the crystal's structure and ground state.", "r²SCAN can give a metal moments that are too large, or that the real one lacks, and can choose the wrong order."], "caution": "Some of these results are doubtful; see the notes after them.", "structure": {"cell": {"a": 3.909, "c": 12.167}, "sites": [["Sr", "2a", 0, 0, 0], ["Tc", "2c", 0, 0.5, 0.25], ["Mn", "2d", 0, 0.5, 0.75], ["P", "4e", 0, 0, 0.3582]], "relaxed_in": "r²SCAN", "starting_structure": "a calculated one from the Alexandria database"}, "values": {"sites": {"Sr": {"Vzz_1e21_V_per_m2": -3.63, "asymmetry": 0.0, "isotope": "87Sr", "quadrupole_coupling_size_MHz": 26.8, "highest_NQR_line_MHz": 4.46}, "Tc": {"Vzz_1e21_V_per_m2": 2.53, "asymmetry": 0.0, "isotope": "99Tc", "quadrupole_coupling_size_MHz": 7.9, "highest_NQR_line_MHz": 1.32}, "Mn": {"Vzz_1e21_V_per_m2": 4.81, "asymmetry": 0.0, "Vzz_axis": "along c", "isotope": "55Mn", "quadrupole_coupling_size_MHz": 38.4, "highest_NQR_line_MHz": 11.5}, "P": {"Vzz_1e21_V_per_m2": -0.19, "asymmetry": 0.79}}}, "ground_state": {"method": "r²SCAN", "program": "dft", "energy_above_hull_meV_per_atom": 12, "magnetic_order": "ferromagnetic"}, "notes_on_the_results": {"notes": ["By Löwdin's projections, Mn's d orbitals hold 5.75 electrons, and dxy + dx²−y² − (dxz + dyz)/2 − dz² is +0.03, with z along the axis of Vzz. These counts move charge from anions to cations, so they compare only between sites with like neighbours, and to about 0.03 electron. A positive imbalance makes Vzz more positive, but uneven p orbitals, which aren't counted, often outweigh it.", "At Sr, Tc and P, a coarser mesh of k-points may change the gradient by up to a quarter, or by 0.04 × 10²¹ V/m² where it is small."]}, "run_times": {"this_property": ["r²SCAN single point with electric field gradients (5 atoms, 4,608 k-points, spin-polarised): 56 s on 16 vCPUs (Intel Xeon).", "r²SCAN single point with electric field gradients (5 atoms, 2,048 k-points, spin-polarised): 1.8 min on 4 vCPUs (Intel Xeon).", "r²SCAN single point (5 atoms, 1,024 k-points, spin-polarised): 66 s on 4 vCPUs (Intel Xeon).", "Together these used 26 vCPU-minutes."]}}